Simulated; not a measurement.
{"formula": "La2O2(SeO3)", "space_group": "Pc", "property": "electronic permittivity and Born charges", "method": {"name": "HSE06 perturbation theory, with the ions held, on the structure from r²SCAN", "program": "dft", "known_error": "In our tests of HSE06 on 19 crystals without moments, the electronic permittivity was typically 2% from the measured one, and at worst 35% too low."}, "notes": ["The indices and the reflectance, at normal incidence, hold well below the gap and above the vibrations, and the polarisability is by Clausius and Mossotti's relation. A single permittivity is a mean over directions, and the single index and the reflectance follow from the mean electronic permittivity. The principal indices are listed lowest first, and the birefringence is their spread.", "Tensors have x along a and y in the plane of a and b, and a Born tensor is that of the atom at its site's listed position, with a row for each direction of the field. An element's sites are numbered in the structure's order.", "The structure's stability wasn't tested in HSE06.", "The remaining notes are on the crystal's structure and ground state.", "The gap in r²SCAN is typically 20 to 30% too narrow, by our tests."], "caution": "The crystal's structure or ground state is in some doubt; see the notes after the results.", "values": {"electronic_permittivity": 3.48, "refractive_index": 1.86, "principal_refractive_indices": [1.844, 1.86, 1.888], "birefringence": 0.044, "reflectance_below_the_gap": 0.091, "electronic_polarisability_Å3_per_formula_unit": 14.6, "electronic_permittivity_tensor": [[3.42, 0, -0.05], [0, 3.46, 0], [-0.05, 0, 3.55]], "born_charges_e": [{"site": "La1", "mean": 4.0, "tensor": [[4.2, 0.04, 0.07], [0.11, 3.46, -0.09], [-0.35, -0.15, 4.34]]}, {"site": "La2", "mean": 4.01, "tensor": [[4.14, 0.29, -0.06], [0.27, 3.6, -0.19], [0.41, -0.14, 4.31]]}, {"site": "La3", "mean": 4.06, "tensor": [[3.38, 0.23, -0.15], [-0.09, 4.88, 0.86], [-0.09, -0.08, 3.91]]}, {"site": "La4", "mean": 3.94, "tensor": [[3.88, -0.25, -0.24], [-0.23, 3.62, 0.39], [-0.31, 0.35, 4.33]]}, {"site": "Se1", "mean": 2.73, "tensor": [[2.82, 0.69, -0.4], [0.77, 2.89, 0.58], [-0.49, 0.55, 2.49]]}, {"site": "Se2", "mean": 2.7, "tensor": [[2.43, -0.92, 0.13], [-0.94, 2.72, 0.1], [0.21, 0.07, 2.95]]}, {"site": "O1", "mean": -1.76, "tensor": [[-1.26, 0.55, -0.46], [-0.03, -2.04, 0.92], [0.01, 1.08, -1.98]]}, {"site": "O2", "mean": -2.59, "tensor": [[-2.89, 0.16, -0.04], [0.1, -2.0, -0.03], [-0.08, -0.13, -2.88]]}, {"site": "O3", "mean": -1.81, "tensor": [[-1.84, -1.13, 0.52], [-0.64, -2.11, 0.64], [0.12, 0.49, -1.49]]}, {"site": "O4", "mean": -1.83, "tensor": [[-2.21, 0.45, 0.48], [0.42, -1.67, -0.2], [0.96, -0.41, -1.6]]}, {"site": "O5", "mean": -1.95, "tensor": [[-1.45, -0.37, -0.56], [-0.84, -2.04, -0.92], [-0.55, -0.37, -2.35]]}, {"site": "O6", "mean": -2.6, "tensor": [[-2.48, -0.01, -0.04], [0.01, -2.2, 0.16], [-0.23, 0.13, -3.11]]}, {"site": "O7", "mean": -2.53, "tensor": [[-1.93, -0.06, 0.33], [-0.05, -3.52, -1.26], [0.31, -0.89, -2.14]]}, {"site": "O8", "mean": -1.94, "tensor": [[-2.51, 0.51, 0.63], [1.22, -1.91, -0.2], [0.55, -0.01, -1.41]]}, {"site": "O9", "mean": -2.56, "tensor": [[-2.89, -0.11, 0], [-0.08, -2.0, 0.01], [0.21, 0.04, -2.8]]}, {"site": "O10", "mean": -1.86, "tensor": [[-1.38, 0, -0.2], [-0.15, -1.67, -0.34], [-0.68, -0.54, -2.54]]}]}, "structure": {"cell": {"a": 8.858, "b": 11.278, "c": 5.719, "beta": 108.39}, "sites": [["La", "2a", 0, 0.1097, 0], ["La", "2a", 0.338, 0.1154, 0.6548], ["La", "2a", 0.6402, 0.3838, 0.8163], ["La", "2a", 0.6615, 0.111, 0.3373], ["Se", "2a", 0.3237, 0.3697, 0.1417], ["Se", "2a", 0.9628, 0.3645, 0.4531], ["O", "2a", 0.0286, 0.2518, 0.6532], ["O", "2a", 0.1654, 0.0007, 0.8298], ["O", "2a", 0.2466, 0.261, 0.2734], ["O", "2a", 0.4498, 0.2902, 0.0253], ["O", "2a", 0.4567, 0.4427, 0.3846], ["O", "2a", 0.4938, 0.0119, 0.9921], ["O", "2a", 0.6073, 0.2129, 0.6736], ["O", "2a", 0.8197, 0.4312, 0.5529], ["O", "2a", 0.8339, 0.0018, 0.1665], ["O", "2a", 0.8457, 0.2883, 0.1967]], "relaxed_in": "r²SCAN", "starting_structure": "a guess, made by putting other elements into another crystal's structure, and relaxing or resizing it with learned potentials"}, "ground_state": {"method": "r²SCAN", "program": "dft", "energy_above_hull_meV_per_atom": 8, "magnetic_order": "none"}, "notes_on_the_results": {"notes": ["The remaining notes are on the crystal's structure and ground state.", "The crystal lies 8 meV per atom above another structure of this formula, one from our own calculations in space group Cmc2_1."]}, "run_times": {"this_property": ["HSE06 single point (32 atoms, 6 k-points): 37 s on 16 vCPUs (Intel Xeon).", "HSE06 DFPT permittivity and Born charges with their ground state (32 atoms, 6 k-points, further k-points of its own for the field's response): 6.7 min on 16 vCPUs (Intel Xeon).", "Together these used 1.9 vCPU-hours."]}}